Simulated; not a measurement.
{"formula": "Zr3Pt3As4", "space_group": "I-43d", "property": "band gap under pressure", "method": {"name": "r²SCAN, from cells of slightly less and more volume with the shape and atoms relaxed, at 0 K", "program": "dft", "known_error": "In our tests of r²SCAN on nine mostly stiff crystals without moments, the gap's dE/d ln V was on average 1.0 eV from the measured one and its dE/dP 7 meV per GPa, though a soft crystal's error per GPa can be many times that."}, "notes": ["The slopes leave out spin–orbit coupling, which can change them.", "The remaining notes are on the crystal's structure and ground state.", "The gap in r²SCAN is typically 20 to 30% too narrow, by our tests."], "caution": "Some of these results are doubtful; see the notes after them.", "values": {"gap_slope_with_pressure_meV_per_GPa": 8.2, "gap_slope_with_log_volume_eV": -1.25, "least_direct_gap_slope_with_log_volume_eV": -0.99, "hydrostatic_bulk_modulus_GPa": 154}, "structure": {"cell": {"a": 9.054}, "sites": [["Zr", "12a", 0.375, 0, 0.25], ["Pt", "12b", 0.875, 0, 0.25], ["As", "16c", 0.0898, 0.0898, 0.0898]], "relaxed_in": "r²SCAN", "starting_structure": "a calculated one from the Open Quantum Materials Database"}, "ground_state": {"method": "r²SCAN", "program": "dft", "energy_above_hull_meV_per_atom": 85, "band_gap_eV": 1.3, "band_gap_with_spin_orbit_eV": 1.24, "magnetic_order": "none"}, "notes_on_the_results": {"notes": ["With 2% less and more volume (steps of 0.02 in ln V), and the shape and atoms relaxed, the pressure changes by +3.21 and −2.94 GPa, which is a bulk modulus of 154 GPa.", "The r²SCAN gap changes by +24 meV when squeezed and by −26 meV when stretched, so dE/d ln V is −1.25 eV and dE/dP is 8.2 meV per GPa.", "The least direct gap changes by +19 meV when squeezed and by −21 meV when stretched, so its dE/d ln V is −0.99 eV and its dE/dP is 6.5 meV per GPa.", "A slope of under 1 eV in the volume is within the method's error, so even its sign is unsure."]}, "run_times": {"this_property": ["r²SCAN relaxation in a fixed cell, 3 runs (20 atoms, 5×5×5 k-mesh, 2 steps): 14 s each on 16 vCPUs (Intel Xeon), summing to 42 s.", "r²SCAN single point with band energies, 3 runs (20 atoms, 3×3×3 k-mesh, bands at 13 k-points): 19 to 20 s each on 4 vCPUs (Intel Xeon), summing to 59 s.", "Together these used 15 vCPU-minutes."]}}